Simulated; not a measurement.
{"fragment": "CH3C(CH)O", "formula": "C3H4O", "face": "Co(0001)", "about": "Part of a network of reactions for the thermal atomic layer deposition of Co on itself. The slab was cut from the crystal at rev-vdW-DF2's lattice (a = 2.478, c = 4.003 Å), and is 6.0 Å thick, with its lowest 50% of atoms held. It's a magnet in rev-vdW-DF2, with up to 1.7 μB on an atom, and the learned potentials that proposed its structures take no spin. In rev-vdW-DF2's tests of this slab with Cl, CO and an adatom, a finer k-mesh than the energies' moved an energy of adsorption by up to 0.02 eV (1.2%), a wider cell (where the site was the same) by 0.01 eV (0.7%), and more held layers by 0.02 eV (0.9%), where the percentages are of those energies' mean size. r²SCAN+rVV10 makes the clean slab a stronger magnet than rev-vdW-DF2 does (1.80 μB an atom against 1.67), and can stand apart on it: counted from CH₄ and H₂, it puts a C atom 0.67 eV higher, against at most 0.13 on the pure metals without spin.", "method": "Plane-wave PAW DFT. rev-vdW-DF2 made the structures and vibrations, from starts that learned potentials proposed, and r²SCAN+rVV10, optB88-vdW and RPBE are single points on those structures. optB88-vdW is close kin to rev-vdW-DF2, so their agreement shows little, and RPBE has no dispersion, so it binds large fragments too weakly. A star marks what is adsorbed. Each fragment is alone in its cell on a clean face, where a film that grows is crowded and rough. Energies are electronic, with no zero-point energy unless they say so. The slab is Co64, with its lowest 32 atoms held, in a cell of 0.85 nm² by 22.5 Å, with a dipole correction. Its k-mesh is 2×2 shifted for structures and 3×3 shifted for energies, which are extrapolated from a Gaussian smearing of 0.2 eV. Each energy had a search for lower electronic states. rev-vdW-DF2's also tested for a magnet, and the other methods have spin only where it found one. Free molecules and solids were relaxed in rev-vdW-DF2 too, in cells and meshes of their own, and each method has one cutoff for them and the slab. Atoms count as bonded within 1.22 times the sum of their covalent radii plus 0.1 Å, and hollows of different stacking aren't told apart. Wavenumbers are with the slab held still, so by the reduced mass the stretch of a bond to one of its atoms is too low, by up to about half where that atom is much the lighter.", "search": "The learned potential PET-MAD relaxed 112 starts, which were made by docking it at random sites. It then tried 64 changes to the lowest. Another learned potential relaxed 144 more starts. DFT relaxed 5 of the proposed structures.", "known_errors": ["Against 9 binding energies of H, O and small molecules on Ru, Rh and Ir, derived from measurements, the mean absolute error was 0.33 eV (29% of the mean size) in rev-vdW-DF2, 0.49 (43%) in r²SCAN+rVV10, 0.33 (29%) in optB88-vdW and 0.29 (25%) in RPBE. In rev-vdW-DF2, all of them were too strong. RPBE's error is mostly that of NH₃ and two alkanes, which it binds too weakly or not at all. In rev-vdW-DF2, 7 differences between them of over 0.2 eV (0.61 on average) were 25% off, and 100% had the right sign. So rev-vdW-DF2 missed our pass mark (0.2 eV and 25%, with differences under 50% off and 85% right in sign). Trends between faces are barely tested. No measured case had a halogen, a precursor or a large ligand, or was on Mo or a compound.", "A random 75 early fragments were searched again, about three times as hard and from another seed. In rev-vdW-DF2 that found a state over 0.1 eV lower (3% of a mean formation energy) in 6 of them, by at most 0.8 eV. The larger ones among them had had about 50 to 65 starts on PET-MAD, where later ones have 112."], "formation_energy_eV": {"reaction": "3 CH4(g) + H2O(g) → CH3C(CH)O* + 5 H2(g)", "rev-vdW-DF2": 2.56, "r²SCAN+rVV10": 2.64, "optB88-vdW": 2.55, "RPBE": 4.07, "range": "1.52 eV, 51% of their mean size (0.09 eV without RPBE)", "signs": "agree"}, "in_rev-vdW-DF2": {"bonded": "C to 3 Co; C to 1 Co; O to 2 Co", "bonds_to_the_slab_Å": {"C1–Co(s)": [1.94, 2.06, 2.21], "C3–Co(s)": [2.11], "O8–Co(s)": [1.98, 2.12]}, "own_bonds_Å": {"C1–H2": 1.11, "C1–C3": 1.42, "C3–C4": 1.5, "C4–H5": 1.1, "C4–H6": 1.1, "C4–H7": 1.1, "C3–O8": 1.36}, "bader_charge_e": -0.88, "bader_charges_e": {"C1": -0.42, "H2": 0.03, "C3": 0.47, "C4": 0.03, "H5": 0.02, "H6": 0.03, "H7": 0.03, "O8": -1.07}, "work_function_eV": {"clean": 5.21, "with_it": 4.53}, "d_band_centre_of_the_bonded_atoms_when_clean_eV": -1.39, "moment_of_the_cell_μB": {"clean": 106.89, "with_it": 106.26}, "largest_move_of_a_slab_atom_Å": 0.11, "wavenumbers_cm-1": "101 108 156 197 221 270 303 489 519 591 724 826 965 996 1028 1199 1305 1352 1414 1427 2832 2936 2995 3041", "poses_and_their_eV_above_it_on_the_structures_mesh": [["C to 3 Co; C to 1 Co; O to 2 Co", 0.0], ["C to 3 Co; C to 1 Co; O to 2 Co", 0.02]], "structure_Å": "C1 0.00 0.00 1.50; H2 -0.12 0.93 2.10; C3 1.00 -0.85 2.04; C4 1.85 -0.54 3.23; H5 1.85 0.54 3.45; H6 2.88 -0.88 3.07; H7 1.45 -1.08 4.11; O8 1.14 -2.12 1.56; Co(s) -1.21 -0.50 0.07; Co(s) 1.37 -0.41 0.01; Co(s) 0.07 1.66 0.04; Co(s) 0.02 -2.69 0.04; Co(s) 2.56 -2.65 0.09"}, "run_times": ["a search for a fragment's poses with the learned potential PET-MAD (72 atoms): 375 s on 16 vCPUs (AMD EPYC).", "relaxations with a learned potential, and not DFT (72 atoms): 24 s on one shared H100.", "rev-vdW-DF2 relaxation of a slab, 6 runs (64 to 72 atoms): 82 to 752 s each on 16 vCPUs (AMD EPYC, Intel Xeon).", "rev-vdW-DF2 single point on a slab, with a search for lower electronic states, 3 runs (64 to 72 atoms): 138 to 294 s each on 16 vCPUs (AMD EPYC, Intel Xeon).", "r²SCAN+rVV10 single point on a slab, with a search for lower electronic states, 2 runs (64 to 72 atoms): 241 to 554 s each on 16 vCPUs (AMD EPYC, Intel Xeon).", "optB88-vdW single point on a slab, with a search for lower electronic states, 2 runs (64 to 72 atoms): 218 to 277 s each on 16 vCPUs (AMD EPYC, Intel Xeon).", "RPBE single point on a slab, with a search for lower electronic states, 2 runs (64 to 72 atoms): 124 to 150 s each on 16 vCPUs (AMD EPYC).", "rev-vdW-DF2 force constants of an adsorbate by finite differences in the DFT code, 2 runs (72 atoms): 519 to 825 s each on 16 vCPUs (AMD EPYC, Intel Xeon)."]}